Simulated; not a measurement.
{"formula": "LaCo4Al", "space_group": "Cmmm", "property": "relaxed structure and formation energy", "method": {"name": "r²SCAN", "program": "dft", "known_error": "On magnetic metals in our tests, it missed measured formation enthalpies by 0.08 eV per atom and volumes by 2% on average. Its competing phases and elements may have used any of our builds. Put on one zero, their energies agreed within 0.13 meV per atom in nine of ten, but about one magnetic run in fifty ended in another state."}, "notes": ["A learned potential took the relaxation's first steps, and DFT finished it. No distortion of lower symmetry was looked for, except any that an order of spins or orbitals brings, so the crystal may be unstable against one.", "The hull is built from a list of measured and predicted phases of these elements, in the same method. Most of those were relaxed by a learned potential and then loosely by DFT, which in a few left the potential's cell as it was.", "In our tests the cohesive energies of 22 transition metals missed by 0.4 eV per atom on average, and a compound carries its elements' errors in proportion.", "The states at the Fermi level are averaged over about 0.1 eV.", "A label such as Co1 counts that element's sites, in the structure's order.", "The formation energy is relative to double hcp La, ferromagnetic fcc Co (lower in r²SCAN than its usual form) and fcc Al.", "r²SCAN puts the magnetic metals Cr, Fe and Co too low in energy beside many of their compounds, so one that has been made can seem unstable, most of all where that element is among its competing phases. In our tests, the formation energies of CoSb, Co₂P, Zr₂Co, HfCo₂, FeGe, FeSi and Cr₃Si lay about 0.1 to 0.2 eV per atom above measured ones, but those of Pt's alloys with Cr or Fe (CrPt₃, FePt, FePt₃ and Fe₃Pt) lay about as far below.", "r²SCAN can give a metal moments that are too large, or that the real one lacks, and can choose the wrong order."], "caution": "Some of these results are doubtful; see the notes after them.", "structure": {"cell": {"a": 5.076, "b": 9.222, "c": 3.975}, "sites": [["La", "2a", 0, 0, 0], ["Co", "4f", 0.25, 0.25, 0.5], ["Co", "4i", 0, 0.3068, 0], ["Al", "2c", 0.5, 0, 0.5]], "relaxed_in": "r²SCAN", "before_relaxation": {"source": "a guess, made by putting other elements into another crystal's structure, and relaxing or resizing it with learned potentials", "space_group": "Cmmm", "cell": {"a": 5.089, "b": 9.139, "c": 3.994}, "sites": [["La", "2a", 0, 0, 0], ["Co", "4f", 0.25, 0.25, 0.5], ["Co", "4i", 0, 0.3067, 0], ["Al", "2c", 0.5, 0, 0.5]]}}, "values": {"formation_energy_eV_per_atom": -0.133, "energy_above_hull_meV_per_atom": 71, "cohesive_energy_eV_per_atom": 4.54, "band_gap_eV": 0.0, "states_at_fermi_level_per_eV_per_atom": 0.53, "unenhanced_sommerfeld_coefficient_mJ_per_K2_per_mol_of_atoms": 1.24, "density_g_per_cm3": 7.17, "volume_Å3_per_atom": 15.51, "magnetic_order": "antiferromagnetic", "kind_of_order_is_decided_in_this_method": true, "net_moment_μB_per_formula_unit": 0.0, "dimensions_of_bonding": 3, "is_polar": false, "nearest_neighbours_Å": {"Co–Co": 2.42, "Co–Al": 2.63, "La–Co": 2.83}, "neighbours": {"La": "14 Co (2 at 2.83, 4 at 3.10 and 8 at 3.30 Å), 4 Al at 3.22 Å and 2 La at 3.98 Å", "Co1": "6 Co (4 at 2.42 and 2 at 2.54 Å), 2 Al at 2.63 Å and 4 La at 3.30 Å [icosahedron]", "Co2": "6 Co (4 at 2.42 and 2 at 2.75 Å), 2 Al at 2.67 Å and 3 La (1 at 2.83 and 2 at 3.10 Å)", "Al": "8 Co (4 at 2.63 and 4 at 2.67 Å) and 4 La at 3.22 Å"}, "shortest_distances_of_other_pairs_Å": {"Al–Al": 3.98}, "lowest_mixture_of_other_formulas": [{"formula": "LaCo3", "space_group": "R-3m", "share_of_atoms": 0.667, "formation_energy_eV_per_atom": -0.036, "structure_is_from": "Alexandria"}, {"formula": "CoAl", "space_group": "Pm-3m", "share_of_atoms": 0.333, "formation_energy_eV_per_atom": -0.537, "structure_is_from": "the Materials Project"}], "energy_above_that_mixture_meV_per_atom": 71}, "notes_on_the_results": {"notes": ["Learned potentials relaxed some other structures of this formula and put them higher, and DFT didn't calculate them, so one may still be lower. The nearest is in space group P-6m2, and is estimated to lie about 40 meV per atom higher.", "The relaxed crystal is itself among the listed phases, one built by analogy with a form of LaNi₄Al."]}, "run_times": {"relaxation_and_ground_state": ["The learned potential PET-OMat, first guess at the structure, which DFT may not use (6 atoms): 8 s on 4 vCPUs (AMD EPYC).", "r²SCAN single point, 15 runs: from 5 s (6 atoms, 360 k-points, light settings) to 47 s (6 atoms, 960 k-points, spin-polarised) on 4 vCPUs, summing to 6.7 min.", "r²SCAN single point, 5 runs (12 atoms, spin-polarised): from 6 s (180 k-points, light settings) to 37 s (480 k-points) on 16 vCPUs, summing to 86 s.", "r²SCAN relaxation, 3 runs (spin-polarised): from 14 s (6 atoms, 420 k-points, 7 steps) to 50 s (12 atoms, 240 k-points, 6 steps) on 16 vCPUs (Intel Xeon), summing to 84 s.", "r²SCAN single point (6 atoms, 360 k-points, spin-polarised, light settings): 31 s on 4 vCPUs (AMD EPYC).", "r²SCAN single point with band energies (12 atoms, 480 k-points, bands at 225 k-points, spin-polarised): 30 s on 16 vCPUs (Intel Xeon).", "Together these used 83 vCPU-minutes."]}}